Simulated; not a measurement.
{"formula": "LaTi4Se8", "space_group": "R-3m", "property": "altermagnetism and spin splitting", "method": {"name": "r²SCAN", "program": "dft", "known_error": "Its classing of a given order agreed with a second analysis for all 137 antiferromagnets in our tests, so it is as sure as the calculated order and structure."}, "notes": ["In the calculated order, spins are parallel out to 7.31 Å, and opposed in all of the Ti1–Ti2 pairs at 7.36 Å and in all of the Ti2–Ti2 pairs at 7.36 Å. An element's sites are numbered as they come in the structure. The real crystal's pattern can be another.", "The remaining notes are on the crystal's structure and ground state.", "Without a U, r²SCAN can turn an insulating sulfide or selenide with moments into a metal, as r²SCAN did GaV₄S₈ in our tests, though most such metals had no gap in HSE06 either.", "r²SCAN can give a metal moments that are too large, or that the real one lacks, and can choose the wrong order."], "caution": "The crystal's structure or ground state is in some doubt; see the notes after the results.", "values": {"is_altermagnet": false, "largest_spin_moment_within_a_sphere_μB": 0.72}, "structure": {"cell": {"a": 7.309, "c": 21.145}, "sites": [["La", "3a", 0, 0, 0], ["Ti", "3b", 0, 0, 0.5], ["Ti", "9d", 0.5, 0, 0.5], ["Se", "6c", 0, 0, 0.2365], ["Se", "18h", 0.1629, 0.8371, 0.5717]], "relaxed_in": "r²SCAN", "starting_structure": "a calculated one from the Alexandria database"}, "ground_state": {"method": "r²SCAN", "program": "dft", "energy_above_hull_meV_per_atom": 29, "magnetic_order": "antiferromagnetic", "kind_of_order_is_decided_in_this_method": false}, "notes_on_the_results": {"notes": ["It isn't an altermagnet, since a translation takes one spin's atoms to the other's, which makes the two spins' bands the same at every k-point. None of the orders that were searched is one.", "The remaining notes are on the crystal's structure and ground state.", "The magnetic order is undecided, since the lowest states are too close to rank with confidence."]}}